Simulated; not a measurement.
{"series": "2 H at the O vacancy of amorphous InGa₃Zn₂O₈ in a stack of amorphous Al₂O₃ on amorphous InGa₃Zn₂O₈, by its depth at interface 1, amorphous InGa₃Zn₂O₈ under amorphous Al₂O₃", "what_changes": "its depth, and with it the local bonds and strain, which differ from site to site", "about": "These values are gathered from the members' own records, and the series may have further members that aren't given here. A pair of members is compared in the methods that have both. The methods disagree on it if two put it in opposite orders, each by more than any stated margin, and it's otherwise too close to tell if one is within that margin. Signs are counted likewise. A percentage is null where the mean size is within the margin. Agreement between methods doesn't show that they're right.", "quantities": [{"quantity": "the binding energy against the free atoms or radicals, in eV, with the Fermi level at mid-gap in amorphous InGa₃Zn₂O₈", "methods_and_checks": ["Plane-wave PAW DFT, with waves that fade out about a cutoff of 510 eV and end at 561, the one k-point (¼, ¼, ¼) and 0.01 eV of Gaussian smearing. The meta-GGA r²SCAN and the screened hybrid HSE06 each relaxed all the atoms, at a fixed lattice. The learned potential PET-MAD proposed the forms. Each defect is in its lowest held charge, and a group such as OH is whole unless a note says otherwise. A layer's band edges are calculated apart, in the same functional on a k-mesh, and lined up by the potential at its inner atoms. They are the bulk material's, and lack a thin layer's confinement, though a monolayer's are those of the lone sheet. A crystal's have r²SCAN's shift from spin–orbit coupling, which nothing else has, and a glass's lie in the tails of its bands. Against 10 measured activation energies of H₂'s reaction with dangling bonds and of the H's loss, with zero-point terms, HSE06 was 0.35 eV off on average (16% of their size). That missed our marks, but beat predicting no change between like cases. The others' mean misses were: HISS 0.36 eV (17%), r²SCAN 0.39 eV (18%). At the Si and Ge of a channel, its barriers counted from H₂ in the gas were on average 0.33 eV too low (21%), and its energies to free an H atom 0.48 eV too high (18%). Some of the measured barriers count from H₂ dissolved in the oxide, which could move that first error by 0.1 eV (6%) either way. Those are all in Si, SiGe, SiC or SiO₂, and no other material's, passivant's or step's energy was checked. r²SCAN's anharmonic X–H stretches were on average 2.6% from 12 measured ones, some of them on free surfaces. That failed our check, as it did no better between like cases than predicting no change. Against 10 measured levels of dangling bonds at Si and SiC under SiO₂, HSE06 was 0.58 eV off on average (28% of the gap). That failed our check, as it did no better between like cases than predicting no change. On Si its +1/0 levels were on average 0.31 eV too low (28%), and its 0/−1 levels 0.13 eV too high (12%). On SiC those of a C adatom over a second-layer C, which may not be the measured centre, were 2.01 eV too high (62%). Against 46 measured levels of main-group defects in bulk crystals, placed in the middle of such stacks' channels, HSE06 gave a value for 43, and was 0.13 eV off on average (7% of the gap). That missed our marks, but beat predicting no change between like cases. Against 24 measured levels of transition metals placed likewise, HSE06 was 0.18 eV off on average (13% of the gap). That passed our check. Against 9 measured levels in insulators, which are less surely assigned, HSE06 gave a value for 7, and was 0.54 eV off on average (8% of the insulator's calculated gap), mostly too low. That missed our marks, but beat predicting no change between like cases. Against 36 measured valence offsets at insulators, HSE06 was 0.73 eV off on average (36% of their size), mostly too low. That missed our marks, but beat predicting no change between like cases. HSE06's isotropic hyperfine couplings were a median of 22% from 9 measured ones. That missed our marks, but beat predicting no change between like cases."], "members": [{"member": "at a depth of 0.3 Å (O216, which was bonded to one Al, one Ga and one Zn)", "note": "At mid-gap HSE06 has the charge +2 when bare, and +4 with the passivant. Bare: In HSE06's charge +2 the atoms that have moved or rebonded reach nearly or right across the cell, so that form may need its own periodic images. In HSE06's charge +4 the passivant has left the vacancy's neighbours, and bonds only to O215 and O61. That charge's energies and levels are those of the open vacancy with the passivant beside it. Bare: In charge +2 the atoms ended in different forms in HSE06 and r²SCAN, so part of their difference is one of structure. Bare: In HSE06's charge +2 the stack has rebonded well beyond the defect, and an atom over 5 Å away has moved by over 1 Å. Its energy and levels include that rearrangement. With the passivant: In r²SCAN charge +4 lies 1.32 eV lower, by its relaxation alone, once the defect has moved to a site nearby, which isn't counted here. With the passivant: In HSE06's charge +4 the stack has rebonded well beyond the defect, and an atom over 5 Å away has moved by over 1 Å. Its energy and levels include that rearrangement. With the passivant: In HSE06 the far atoms' potential fits the model of charge +4 poorly, so its correction is less sure.", "HSE06": 6.14, "HISS": 6.33, "r²SCAN": 5.92}, {"member": "at a depth of 1.1 Å (O117, which was bonded to two Ga and one In)", "note": "At mid-gap HSE06 has the charge +2 when bare, and +4 with the passivant. In HSE06's charge +4 the passivant has left the vacancy's neighbours, and bonds only to O264 and O83. That charge's energies and levels are those of the open vacancy with the passivant beside it. With the passivant: In HSE06 these atoms have left their sites in the clean stack, by up to 1.8 Å: in charge +4, Zn60. The energies and levels of such a charge include that rearrangement. With the passivant: In HSE06's charge +4 and +2 the stack has rebonded well beyond the defect, and an atom over 5 Å away has moved by over 1 Å. Its energy and levels include that rearrangement.", "HISS": 7.29, "r²SCAN": 6.42}, {"member": "at a depth of 2.6 Å (O74, which was bonded to two Zn and one Ga)", "note": "At mid-gap HSE06 has the charge +2 when bare, and +4 with the passivant. In HSE06's charge +4 the passivant has left the vacancy's neighbours, and bonds only to O83 and O259. That charge's energies and levels are those of the open vacancy with the passivant beside it. In HSE06's charge +3 the passivant has left the vacancy's neighbours, and bonds only to O83 and O259. That charge's energies and levels are those of the open vacancy with the passivant beside it. Bare: In charge +2 and +1 the atoms ended in different forms in HSE06 and r²SCAN, so part of their difference is one of structure. Bare: In HSE06's charge +2 the stack has rebonded well beyond the defect, and an atom over 5 Å away has moved by over 1 Å. Its energy and levels include that rearrangement. With the passivant: In HSE06 these atoms have left their sites in the clean stack, by up to 1.6 Å: in charge +4 and +3, Zn60; in charge +2, In40. The energies and levels of such a charge include that rearrangement. With the passivant: In HSE06's charge +4 the stack has rebonded well beyond the defect, and an atom over 5 Å away has moved by over 1 Å. Its energy and levels include that rearrangement.", "r²SCAN": 6.29}, {"member": "at a depth of 4.9 Å (O75, which was bonded to one Ga, one In and one Zn)", "note": "At mid-gap HSE06 has the charge +2 when bare, and +4 with the passivant. In HSE06's charge +4 the passivant has left the vacancy's neighbours, and bonds only to O237 and O112. That charge's energies and levels are those of the open vacancy with the passivant beside it. In HSE06's charge +3 the passivant has left the vacancy's neighbours, and bonds only to O237 and O112. That charge's energies and levels are those of the open vacancy with the passivant beside it. In HSE06's charge +2 the passivant has left the vacancy's neighbours, and bonds only to O237 and O112. That charge's energies and levels are those of the open vacancy with the passivant beside it. With the passivant: In r²SCAN charge +4 lies 0.69 eV lower, by its relaxation alone, once the defect has moved to a site nearby, which isn't counted here. With the passivant: In HSE06 these atoms have left their sites in the clean stack, by up to 1.9 Å: in charge +4 and +3, Zn44 and Zn53. The energies and levels of such a charge include that rearrangement. With the passivant: In charge +2 the atoms ended in different forms in HSE06 and r²SCAN, so part of their difference is one of structure. With the passivant: In HSE06's charge +4 and +3 the stack has rebonded well beyond the defect, and an atom over 5 Å away has moved by over 1 Å. Its energy and levels include that rearrangement. With the passivant: In HSE06 the far atoms' potential fits the model of charge +4 and +3 poorly, so its correction is less sure.", "HSE06": 7.22, "HISS": 7.39, "r²SCAN": 6.59}]}, {"quantity": "the energy that passivation takes up, in eV, with atoms exchanged with their elements and the Fermi level at mid-gap in amorphous InGa₃Zn₂O₈"}, {"quantity": "the level +4/+2 with the passivant, in eV over the valence edge of amorphous InGa₃Zn₂O₈"}, {"quantity": "the level +2/+1 with the passivant, in eV over the valence edge of amorphous InGa₃Zn₂O₈"}, {"quantity": "the level +2/0 with the passivant, in eV over the valence edge of amorphous InGa₃Zn₂O₈"}, {"quantity": "the level +1/0 with the passivant, in eV over the valence edge of amorphous InGa₃Zn₂O₈"}, {"quantity": "the level +4/+3 with the passivant, in eV over the valence edge of amorphous InGa₃Zn₂O₈"}, {"quantity": "the level +3/+2 with the passivant, in eV over the valence edge of amorphous InGa₃Zn₂O₈"}]}